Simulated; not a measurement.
{"reaction": "Te(NEtMe)2 → Te(NHMe)(NEtMe) + C2H4", "what": "Loss of an alkene from NEtMe in bis(ethylmethylamido)tellurium, in the gas", "ligands": {"NEtMe": "ethylmethylamido", "NHMe": "methylamido"}, "about": "Each species is calculated as one uncharged molecule in vacuum, in its lowest form found, whatever its form in a real solid, liquid or vapour. Molecules are chosen to fill series, and some have never been made.", "series": ["Loss of an alkene from NEtMe in M(NEtMe)2, in the gas", "Loss of an alkene from X in TeX2, in the gas"], "method": {"program": "The DFT code, in Gaussian basis sets, with all electrons and scalar relativity (X2C).", "structures": "Shapes, conformers and spins were searched with the learned potential OrbMol-v2. The lowest few of each spin were then relaxed in PBE0-D3(BJ), which also gave the harmonic vibrations. That used x2c-TZVPPall on C and H, and the energies' basis on other atoms.", "energies": "Single points on those structures, each with a search for lower electronic states, in x2c-TZVPPall (quadruple zeta from K on) with added diffuse functions, and with no counterpoise correction. Open shells are unrestricted, and so is a singlet where that lowers it. Each species has the spin that is lowest in ωB97M-V, which is the main method. ωB97M(2) is a double hybrid.", "CCSD(T)": "On restricted Hartree–Fock orbitals, in x2c-TZVPPall, plus MP2's change on going to x2c-QZVPPall with added diffuse functions. Hf to Hg instead have cc-pwCVTZ-PP and cc-pwCVQZ-PP, with core potentials. The valence is correlated, with any shells just under it, and the rest is frozen. It isn't extrapolated to a complete basis.", "thermal_terms": "An ideal gas at 1 bar, of rigid rotors with PBE0-D3(BJ)'s unscaled harmonic vibrations. The entropy of modes under about 100 cm⁻¹ is damped by Grimme's formula. Only one conformer counts, so entropies and free energies of floppy molecules are rough. All the methods share these terms, and the spin–orbit shift.", "charges_and_bond_orders": "Intrinsic charges and spin populations come from the DFT code's own form of intrinsic atomic orbitals, and bond orders are Wiberg–Mayer indices in similar orbitals.", "spin_orbit_coupling": "Its shift is that of self-consistent two-component PBE0, in a triple-zeta basis with spin–orbit core potentials on heavy atoms. A light degenerate radical has its first-order lowering instead, and a free F, Cl or Br atom has its hydride's shift plus that lowering (an atom's from the DFT code's built-in PBE atom)."}, "check_against_measurements": "This kind of step is unchecked, as the check had no such case. On 16 measured enthalpies of reductive elimination (of H2, CH4, SiH4 or a halogen, mostly from groups 13 and 14), ωB97M-V is off by a mean of 11 kJ/mol (3.7%), and passes the marks that were set beforehand.", "check_of_the_search": "Of 139 random reactions that were searched again, with 2.5 times the effort and other random starts, 0 of 263 species and 2 of 32 saddles came out over 4 kJ/mol lower. The largest fall in a barrier was 41 kJ/mol (13%). The reaction enthalpies moved by a mean of 0.1 kJ/mol (0.04%). That leaves out 1 whose repeat hadn't ended.", "products_less_reactants": {"enthalpy_at_298_K_kJ_per_mol": {"ωB97M-V": 78.6, "PBE0-D3(BJ)": 93.5, "r²SCAN-D4": 84.2, "ωB97M(2)": 82.5, "CCSD(T)": 77.7}, "agreement": "The 5 values agree on its sign. They span 16 kJ/mol, or 20% of ωB97M-V's.", "its_parts_kJ_per_mol": {"ωB97M-V electronic energy": 88.7, "spin–orbit shift": 0.0, "PBE0-D3(BJ) zero-point energy": -13.5, "heating to 298 K": 3.3}, "PBE0-D3(BJ)_entropy_at_298_K_J_per_mol_K": 175, "ωB97M-V_Gibbs_energy_at_1_bar_kJ_per_mol": {"298 K": 26, "500 K": -10, "700 K": -46}, "D3(BJ)_dispersion's_part_of_PBE0's_value_kJ_per_mol": 14.7}, "barrier": {"path": "One step, in the reactant's spin, in which a hydrogen moves from the alkyl group's second carbon to the ligand's donor atom, whose bond to that group breaks. No other mechanism was searched, and one may be faster.", "search": "It's the lowest found in 40 tries with the learned potential OrbMol-v2, refined in PBE0-D3(BJ). Only the potential's own saddle, which lies close by, was followed downhill to both sides.", "check_against_measurements": "This kind of step is unchecked, as the check had no such case. A check on 9 measured activation energies (of β-hydride elimination from alkyls of B, Al and Ga, and of the decay of SiH4, Si2H6 and GeH4) missed its marks, as only 5 gave a saddle in PBE0. With ωB97M-V added for such saddles, 9 of the same cases give one, and ωB97M-V is off by a mean of 10 kJ/mol (6.3%), and most on Si2H6, whose saddle lies under its products. Its changes between like molecules are 83% off, and too few are clear for a verdict.", "from_the_separate_reactants_to_the_saddle_without_tunnelling": {"enthalpy_at_298_K_kJ_per_mol": {"ωB97M-V": 270.2, "PBE0-D3(BJ)": 252.6, "r²SCAN-D4": 234.9, "ωB97M(2)": 267.1, "CCSD(T)": 258.0}, "agreement": "The 5 values agree on its sign. They span 35 kJ/mol, or 13% of ωB97M-V's.", "its_parts_kJ_per_mol": {"ωB97M-V electronic energy": 286.8, "spin–orbit shift": -1.0, "PBE0-D3(BJ) zero-point energy": -14.6, "heating to 298 K": -1.0}, "PBE0-D3(BJ)_entropy_at_298_K_J_per_mol_K": -3, "ωB97M-V_Gibbs_energy_at_1_bar_kJ_per_mol": {"298 K": 271, "500 K": 271, "700 K": 271}, "D3(BJ)_dispersion's_part_of_PBE0's_value_kJ_per_mol": -2.6}, "saddle_in_PBE0-D3(BJ)": {"imaginary_wavenumber_cm⁻¹": 1173, "breaking": [{"bond": "C–H", "length_Å": 1.678, "order": 0.29}, {"bond": "N–C", "length_Å": 1.539, "order": 0.88}], "forming": [{"bond": "N–H", "length_Å": 1.158, "order": 0.57}], "moving_hydrogen's_intrinsic_charge_e": 0.27, "centre's_intrinsic_charge_e": 0.48, "atoms_Å": "Te 0.000 0.000 0.000; C -0.945 -0.857 3.364; C -0.191 0.390 2.934; N -0.570 0.954 1.646; C -1.874 1.582 1.624; H -0.660 -1.139 4.379; H -2.026 -0.708 3.347; H -0.709 -1.697 2.707; H 0.880 0.181 2.907; H -0.339 1.184 3.676; H -2.706 0.867 1.714; H -2.003 2.130 0.691; H -1.945 2.292 2.454; C -3.989 -1.379 0.103; C -2.924 -1.003 -0.857; N -1.704 -1.366 0.008; C -1.288 -2.759 -0.240; H -4.645 -0.581 0.437; H -4.511 -2.313 -0.079; H -2.490 -1.426 0.855; H -2.850 0.062 -1.078; H -2.864 -1.561 -1.794; H -0.871 -2.871 -1.240; H -2.170 -3.397 -0.147; H -0.543 -3.060 0.495"}}, "rates": {"method": "Transition-state theory for this one path, with no tunnelling or recrossing. It's capped where the step or its reverse would outrun the collisions of hard spheres 5 Å across. It's the forward rate alone, in the high-pressure limit, so a small molecule at a reactor's pressure can be far slower, and a surface far faster. The rates aren't checked against measurements, and an error of 10 kJ/mol changes one 8-fold at 300 °C. The methods share their entropies, whose error can be tenfold too, and isn't in the spread.", "200 °C": {"log10_of_the_rate_per_s": {"ωB97M-V": -17.0, "PBE0-D3(BJ)": -15.0, "r²SCAN-D4": -13.1, "ωB97M(2)": -16.6, "CCSD(T)": -15.6}, "spread_across_methods_in_powers_of_ten": 3.9, "in_ωB97M-V": {"set_by": "the saddle", "ΔH_kJ_per_mol": 270, "log10_of_the_prefactor_of_exp(−ΔH/RT)_per_s": 12.9}}, "300 °C": {"log10_of_the_rate_per_s": {"ωB97M-V": -11.7, "PBE0-D3(BJ)": -10.0, "r²SCAN-D4": -8.4, "ωB97M(2)": -11.4, "CCSD(T)": -10.5}, "spread_across_methods_in_powers_of_ten": 3.2, "in_ωB97M-V": {"set_by": "the saddle", "ΔH_kJ_per_mol": 270, "log10_of_the_prefactor_of_exp(−ΔH/RT)_per_s": 13.0}}, "400 °C": {"log10_of_the_rate_per_s": {"ωB97M-V": -7.9, "PBE0-D3(BJ)": -6.5, "r²SCAN-D4": -5.2, "ωB97M(2)": -7.7, "CCSD(T)": -7.0}, "spread_across_methods_in_powers_of_ten": 2.7, "in_ωB97M-V": {"set_by": "the saddle", "ΔH_kJ_per_mol": 270, "log10_of_the_prefactor_of_exp(−ΔH/RT)_per_s": 13.1}}}, "species": [{"species": "Te(NEtMe)2", "name": "bis(ethylmethylamido)tellurium", "formula": "C6H16N2Te", "spin": "singlet", "starts_relaxed": {"by the learned potential": 32, "by DFT, until clearly higher": 3}, "in_PBE0-D3(BJ)": {"bonds_to_the_centre": [{"ligand": "NEtMe", "count": 2, "distances_Å": {"Te–N": 2.003}, "bond_order": 0.88, "relaxed_force_constant_N_per_m": 264, "ligand's_intrinsic_charge_e": -0.3}], "angles_degrees": {"N–Te–N": [110]}, "centre's_charge_e": {"intrinsic": 0.59, "Bader": 0.92}, "dipole_moment_D": 1.35, "highest_filled_level_eV": -5.9, "orbital_gap_eV": 5.56, "zero_point_energy_kJ_per_mol": 579.5, "entropy_at_298_K_J_per_mol_K": 470, "strongest_harmonic_infrared_bands_[cm⁻¹,km/mol]": [[1020, 82], [2987, 139], [2999, 162], [3035, 89], [3124, 75]], "atoms_Å": "Te 0.000 0.000 0.000; C -1.113 -1.184 3.445; C -0.122 -0.118 3.005; N -0.503 0.640 1.830; C -1.629 1.523 2.018; H -0.756 -1.689 4.345; H -2.092 -0.758 3.672; H -1.243 -1.935 2.664; H 0.847 -0.580 2.809; H 0.026 0.597 3.827; H -2.573 1.000 2.225; H -1.775 2.134 1.128; H -1.434 2.191 2.866; C -3.624 -1.176 0.030; C -2.550 -1.211 -1.046; N -1.207 -1.491 -0.577; C -1.005 -2.834 -0.088; H -3.689 -2.124 0.567; H -3.417 -0.388 0.757; H -4.602 -0.979 -0.414; H -2.530 -0.254 -1.573; H -2.809 -1.978 -1.788; H -1.306 -3.554 -0.858; H -1.577 -3.067 0.820; H 0.050 -2.994 0.134"}}, {"species": "Te(NHMe)(NEtMe)", "name": "(ethylmethylamido)(methylamido)tellurium", "formula": "C4H12N2Te", "spin": "singlet", "starts_relaxed": {"by the learned potential": 32, "by DFT, until clearly higher": 3}, "in_PBE0-D3(BJ)": {"bonds_to_the_centre": [{"ligand": "NHMe", "count": 1, "distances_Å": {"Te–N": 2.008}, "bond_order": 0.89, "relaxed_force_constant_N_per_m": 245, "ligand's_intrinsic_charge_e": -0.3}, {"ligand": "NEtMe", "count": 1, "distances_Å": {"Te–N": 2.0}, "bond_order": 0.89, "relaxed_force_constant_N_per_m": 271, "ligand's_intrinsic_charge_e": -0.29}], "angles_degrees": {"N–Te–N": [107]}, "centre's_charge_e": {"intrinsic": 0.59, "Bader": 0.91}, "dipole_moment_D": 1.78, "highest_filled_level_eV": -5.93, "orbital_gap_eV": 5.52, "zero_point_energy_kJ_per_mol": 431.8, "entropy_at_298_K_J_per_mol_K": 426, "strongest_harmonic_infrared_bands_[cm⁻¹,km/mol]": [[498, 124], [1024, 62], [1114, 42], [3001, 172], [3121, 45]], "atoms_Å": "Te 0.000 0.000 0.000; C -1.747 1.480 -1.956; N -0.411 0.980 -1.704; H -2.476 0.699 -2.209; H -2.109 1.996 -1.065; H -1.727 2.202 -2.778; H -0.007 0.530 -2.512; C -1.296 -2.697 -2.246; C -0.791 -2.774 -0.813; N -1.136 -1.645 0.029; C -2.542 -1.539 0.352; H -0.870 -1.832 -2.759; H -2.383 -2.614 -2.287; H -1.012 -3.594 -2.801; H -1.191 -3.679 -0.336; H 0.297 -2.873 -0.815; H -3.182 -1.325 -0.513; H -2.695 -0.745 1.082; H -2.887 -2.481 0.795"}}, {"species": "C2H4", "name": "ethylene", "formula": "C2H4", "smiles": "C=C", "spin": "singlet"}], "run_times": ["search over shapes, conformers and spins, with the learned potential OrbMol-v2, 3 runs (6 to 25 atoms): 14 to 152 s each on 4 vCPUs (AMD EPYC).", "PBE0-D3(BJ) relaxations and vibrations, in the DFT code, 2 runs (19 to 25 atoms): 283 to 666 s each on 8 vCPUs (AMD EPYC, Intel Xeon).", "single points in four functionals, with PBE0's charges and bond orders, in the DFT code, 3 runs (19 to 25 atoms): 107 to 379 s each on 8 vCPUs (AMD EPYC).", "PBE0-D3(BJ) relaxations and vibrations, in the DFT code (6 atoms): 10 s on 4 vCPUs (AMD EPYC).", "single points in four functionals, with PBE0's charges and bond orders, in the DFT code (6 atoms): 17 s on 4 vCPUs (AMD EPYC).", "PBE0 single points without and with spin–orbit coupling, in the DFT code, 3 runs (19 to 25 atoms): 11 to 26 s each on 8 vCPUs (AMD EPYC).", "CCSD(T) in a triple-zeta basis, and MP2 in a quadruple-zeta one, in the DFT code, 2 runs (25 atoms): 27 to 34 s each on one H200.", "CCSD(T) in a triple-zeta basis, and MP2 in a quadruple-zeta one, in the DFT code (19 atoms): 289 s on 16 vCPUs (AMD EPYC).", "PBE0 single points without and with spin–orbit coupling, in the DFT code (6 atoms): 3 s on 4 vCPUs (AMD EPYC).", "CCSD(T) in a triple-zeta basis, and MP2 in a quadruple-zeta one, in the DFT code (6 atoms): 5 s on 4 vCPUs (AMD EPYC).", "search for the saddle point, with the learned potential OrbMol-v2 (25 atoms): 825 s on 4 vCPUs (AMD EPYC).", "PBE0-D3(BJ) saddle search and vibrations, in the DFT code (25 atoms): 231 s on 8 vCPUs (AMD EPYC)."]}